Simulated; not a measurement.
{"formula": "Mn2CrV3(PO4)6", "space_group": "P1", "property": "phonon spectrum", "method": {"name": "harmonic phonons by finite displacements in r²SCAN+U", "program": "The DFT code for the forces and phonopy 4.13 for the interpolation, with our own scripts for the force constants and sums", "known_error": "In our tests of r²SCAN on magnetic insulators, mostly with a U, the highest optical frequency at Γ, without any longitudinal shift, was typically 1% from the measured one and at worst 35% (17 crystals), and the entropy, which lacks the spins' part, up to 22% too low (4)."}, "notes": ["The force constants are from frozen waves at 8 distinct wavevectors, on a superlattice that is at least 16 Å across.", "The LO–TO splitting is from Born charges and ε∞ found by perturbation theory with PBEsol+U, on the crystal as relaxed in PBEsol+U, with a U of 2.8 eV on Cr, 3.9 eV on Mn and 2.4 eV on V, so the longitudinal modes and the highest frequency are less sure than the rest.", "The optical frequencies at Γ are without the shift of the longitudinal modes.", "The sums over the modes are given whether or not the crystal survives to each temperature, and leave out anharmonicity, thermal expansion and the spins' part.", "An instability between the calculated wavevectors could be missed, as could a weak one to a uniform strain.", "The Debye temperature is that of a Debye spectrum with the same mean frequency, and can lie far from the usual one, which rests on the sound waves.", "The dispersion's lines are in the reciprocal axes of the conventional cell, and run from Γ up to the wave that doubles the primitive cell. A point with * is interpolated, which is least sure for the lowest branches, and can make a real mode imaginary. At ζ = 0 the longitudinal modes have their shift for that direction. Only the lowest and the highest modes are listed, and … stands for the rest.", "Wavevectors q are in the reciprocal axes of the conventional cell.", "The remaining notes are on the crystal's structure and ground state.", "In our tests on oxides, the gap in r²SCAN with a U missed measured ones by 0.5 eV on average, and was about as often too wide as too narrow.", "r²SCAN+U can choose the wrong magnetic order, or give one to a crystal that really has none.", "With a U, an order of the d orbitals can distort a crystal far more than it really does."], "caution": "Some of these results are doubtful; see the notes after them.", "values": {"has_imaginary_modes": false, "highest_frequency_cm-1": 1263, "optical_frequencies_at_gamma_cm-1": [92, 93, 100, 101, 102, 111, 113, 125, 130, 132, 150, 171, 174, 176, 179, 181, 183, 188, 196, 198, 202, 203, 211, 224, 225, 229, 237, 243, 249, 251, 253, 257, 269, 272, 273, 282, 283, 287, 289, 322, 329, 336, 342, 343, 359, 361, 367, 367, 368, 381, 385, 387, 393, 428, 435, 436, 440, 446, 448, 459, 461, 478, 485, 526, 527, 527, 530, 543, 548, 550, 552, 553, 565, 567, 573, 636, 651, 656, 671, 672, 702, 885, 894, 921, 926, 938, 948, 960, 966, 978, 991, 1014, 1021, 1023, 1025, 1045, 1056, 1077, 1102, 1126, 1133, 1139, 1142, 1179, 1225], "highest_longitudinal_frequency_at_gamma_cm-1": 1263, "frequencies_at_zone_boundary_cm-1": {"q = (0, 0, 1/2)": [70, 73, 85, 91, 92, 95, 104, 107, 109, 119, 122, 126, 136, 148, 157, 164, 168, 169, 184, 189, 190, 195, 199, 204, 209, 212, 217, 220, 232, 236, 239, 246, 250, 257, 264, 266, 273, 277, 283, 284, 296, 303, 321, 334, 337, 344, 349, 351, 355, 362, 364, 371, 375, 383, 407, 411, 433, 435, 438, 442, 448, 453, 464, 466, 472, 478, 527, 530, 539, 541, 546, 547, 549, 552, 559, 561, 569, 571, 652, 655, 660, 668, 677, 684, 885, 906, 925, 936, 947, 954, 962, 971, 985, 1000, 1017, 1022, 1029, 1036, 1049, 1066, 1074, 1112, 1119, 1143, 1146, 1163, 1199, 1228], "q = (0, 1/2, 0)": [71, 73, 85, 90, 91, 98, 105, 108, 109, 118, 121, 126, 136, 148, 157, 163, 167, 171, 182, 187, 190, 198, 200, 205, 211, 213, 217, 222, 232, 235, 238, 245, 246, 259, 265, 266, 275, 276, 280, 286, 297, 299, 321, 329, 341, 343, 348, 351, 355, 363, 365, 375, 376, 379, 408, 410, 432, 437, 439, 441, 450, 454, 461, 464, 471, 480, 529, 532, 538, 542, 544, 547, 548, 551, 560, 561, 568, 572, 652, 655, 660, 668, 677, 684, 886, 904, 928, 933, 943, 957, 964, 972, 985, 998, 1019, 1023, 1027, 1037, 1046, 1059, 1085, 1111, 1132, 1134, 1144, 1163, 1196, 1228], "q = (1/2, 0, 0)": [71, 74, 85, 90, 93, 97, 105, 108, 108, 120, 122, 126, 135, 148, 158, 164, 167, 171, 186, 188, 190, 196, 198, 205, 208, 211, 217, 223, 233, 234, 238, 246, 249, 253, 265, 268, 275, 277, 279, 285, 297, 301, 323, 328, 340, 347, 350, 351, 356, 361, 364, 371, 376, 382, 409, 410, 432, 436, 438, 439, 450, 452, 460, 466, 471, 480, 527, 530, 540, 542, 544, 547, 550, 552, 560, 561, 567, 572, 653, 655, 662, 667, 677, 685, 886, 908, 923, 932, 946, 954, 967, 974, 985, 997, 1017, 1022, 1028, 1039, 1048, 1056, 1091, 1108, 1112, 1138, 1156, 1161, 1197, 1228], "q = (1/2, 1/2, 0)": [74, 87, 90, 92, 98, 103, 105, 112, 114, 115, 120, 127, 130, 136, 143, 144, 161, 165, 170, 172, 183, 195, 197, 207, 213, 221, 224, 232, 233, 234, 244, 248, 259, 261, 268, 270, 277, 280, 292, 295, 298, 315, 326, 328, 329, 334, 345, 353, 360, 364, 366, 377, 378, 381, 393, 407, 417, 425, 432, 443, 447, 453, 465, 468, 476, 481, 526, 527, 534, 535, 550, 551, 552, 558, 559, 563, 565, 579, 652, 656, 666, 670, 674, 680, 893, 908, 923, 935, 938, 953, 974, 976, 981, 993, 1016, 1024, 1028, 1032, 1052, 1058, 1077, 1102, 1125, 1136, 1146, 1152, 1204, 1246], "q = (0, 1/2, 1/2)": [74, 88, 89, 91, 96, 102, 104, 112, 114, 115, 122, 126, 130, 137, 141, 145, 160, 168, 171, 172, 185, 194, 199, 208, 213, 218, 225, 233, 235, 238, 240, 244, 257, 262, 268, 272, 276, 280, 294, 295, 296, 310, 326, 329, 331, 338, 346, 353, 361, 361, 368, 374, 377, 380, 394, 409, 414, 424, 433, 445, 448, 452, 465, 467, 475, 483, 526, 527, 532, 536, 550, 552, 553, 556, 557, 562, 565, 580, 652, 656, 666, 670, 675, 679, 890, 911, 920, 932, 944, 953, 969, 974, 984, 989, 1018, 1024, 1027, 1032, 1052, 1056, 1086, 1096, 1124, 1138, 1144, 1160, 1198, 1242], "q = (1/2, 0, 1/2)": [75, 88, 90, 91, 95, 103, 103, 112, 115, 117, 120, 128, 129, 136, 140, 144, 160, 166, 169, 173, 181, 196, 202, 207, 212, 222, 226, 227, 232, 238, 244, 248, 256, 261, 268, 271, 273, 282, 293, 296, 297, 316, 325, 326, 329, 336, 347, 354, 358, 364, 365, 376, 379, 381, 393, 411, 418, 424, 433, 444, 448, 451, 466, 469, 473, 482, 524, 528, 533, 535, 550, 551, 553, 556, 558, 563, 564, 579, 651, 654, 666, 671, 674, 681, 888, 906, 927, 930, 947, 955, 971, 974, 980, 994, 1021, 1023, 1025, 1032, 1051, 1057, 1085, 1099, 1120, 1141, 1145, 1158, 1197, 1244], "q = (1/2, 1/2, 1/2)": [80, 83, 85, 88, 100, 101, 104, 107, 118, 125, 127, 130, 135, 136, 139, 145, 181, 183, 185, 188, 190, 192, 194, 195, 209, 225, 230, 232, 234, 239, 250, 252, 256, 257, 257, 262, 269, 275, 279, 282, 291, 293, 318, 325, 332, 334, 342, 347, 348, 352, 356, 360, 397, 402, 402, 407, 428, 430, 434, 448, 449, 451, 457, 459, 489, 497, 533, 534, 535, 537, 544, 552, 558, 560, 562, 563, 567, 570, 658, 659, 660, 662, 680, 688, 885, 896, 923, 925, 941, 952, 957, 962, 969, 1014, 1020, 1024, 1027, 1034, 1049, 1056, 1074, 1108, 1123, 1139, 1141, 1152, 1195, 1262]}, "dispersion_cm-1": {"(ζ, 0, 0)": {"ζ = 0": [0, 0, 0, 92, 93, 100, 101, 102, 111, 117, 125, 131, 133, 150, 171, 174, 176, "…", 1135, 1139, 1176, 1179, 1232], "ζ = 1/4*": [49, 52, 86, 90, 93, 98, 103, 108, 112, 118, 123, 124, 138, 147, 150, "…", 1137, 1148, 1167, 1190, 1230], "ζ = 1/2": [71, 74, 85, 90, 93, 97, 105, 108, 108, 120, 122, 126, 135, 148, 158, "…", 1138, 1156, 1161, 1197, 1228]}, "(0, ζ, 0)": {"ζ = 0": [0, 0, 0, 92, 93, 100, 101, 102, 111, 117, 126, 131, 133, 150, 171, 174, 176, "…", 1136, 1140, 1170, 1181, 1232], "ζ = 1/4*": [48, 53, 86, 90, 94, 99, 102, 106, 114, 117, 121, 126, 135, 148, 153, "…", 1134, 1144, 1165, 1190, 1230], "ζ = 1/2": [71, 73, 85, 90, 91, 98, 105, 108, 109, 118, 121, 126, 136, 148, 157, "…", 1134, 1144, 1163, 1196, 1228]}, "(0, 0, ζ)": {"ζ = 0": [0, 0, 0, 92, 93, 100, 101, 103, 112, 114, 128, 131, 132, 150, 171, 174, 176, "…", 1134, 1141, 1167, 1188, 1233], "ζ = 1/4*": [47, 54, 87, 89, 94, 98, 104, 107, 114, 117, 122, 127, 136, 146, 150, "…", 1138, 1146, 1165, 1193, 1231], "ζ = 1/2": [70, 73, 85, 91, 92, 95, 104, 107, 109, 119, 122, 125, 136, 148, 157, "…", 1143, 1146, 1163, 1199, 1228]}}, "density_of_states": {"bin_width_cm-1": 100, "percent_of_modes": [5, 15, 17, 12, 11, 11, 6, 0, 1, 8, 7, 5, 1]}, "mean_frequency_cm-1": 490, "mean_frequency_by_element_cm-1": {"Mn": 156, "Cr": 320, "V": 320, "P": 641, "O": 508}, "debye_temperature_of_the_mean_frequency_K": 940, "widest_gap_cm-1": 182, "branch_groups": [{"branches": 66, "range_cm-1": [0, 497], "kinetic_energy_percent": {"O": 67, "V": 12}}, {"branches": 12, "range_cm-1": [522, 580], "kinetic_energy_percent": {"O": 59, "P": 33}}, {"branches": 6, "range_cm-1": [636, 702], "kinetic_energy_percent": {"O": 64, "P": 29}}, {"branches": 2, "range_cm-1": [884, 913], "kinetic_energy_percent": {"O": 64, "P": 36}}, {"branches": 21, "range_cm-1": [919, 1204], "kinetic_energy_percent": {"O": 73, "P": 27}}, {"branches": 1, "range_cm-1": [1224, 1263], "kinetic_energy_percent": {"O": 65, "P": 35}}], "zero_point_energy_meV_per_atom": 91.1, "vibrational_free_energy_meV_per_atom": {"50 K": 91, "100 K": 90, "200 K": 83, "298 K": 69, "600 K": -2, "1000 K": -149}, "vibrational_entropy_J_per_K_mol_atoms": {"50 K": 0.9, "100 K": 3.6, "200 K": 10.1, "298 K": 15.8, "600 K": 29.2, "1000 K": 40.8}, "isochoric_heat_capacity_J_per_K_mol_atoms": {"50 K": 2.2, "100 K": 6.3, "200 K": 12.5, "298 K": 16.3, "600 K": 21.6, "1000 K": 23.6}, "isochoric_specific_heat_at_298_K_J_per_g_K": 0.663, "mean_on_site_force_constant_N_per_m": {"Mn": 104, "Cr": 380, "V": 390, "P": 968, "O": 348}, "rms_displacement_along_one_axis_at_298_K_Å": {"Mn": 0.098, "Cr": 0.063, "V": 0.066, "P": 0.064, "O": 0.095}, "rms_displacement_along_one_axis_at_0_K_Å": {"Mn": 0.049, "Cr": 0.037, "V": 0.038, "P": 0.038, "O": 0.059}, "rms_displacement_by_axis_at_298_K_Å": {"Mn": {"a": 0.084, "b": 0.084, "c": 0.086}, "Cr": {"a": 0.061, "b": 0.061, "c": 0.061}, "V": {"a": 0.064, "b": 0.064, "c": 0.063}, "P": {"a": 0.066, "b": 0.065, "c": 0.065}, "O": {"a": 0.093, "b": 0.093, "c": 0.093}}}, "structure": {"cell": {"a": 8.487, "b": 8.498, "c": 8.516, "alpha": 60.11, "beta": 60.24, "gamma": 60.23}, "sites": [["Mn", "1a", 0, 0, 0], ["Mn", "1a", 0.4989, 0.4992, 0.5004], ["Cr", "1a", 0.641, 0.6407, 0.6413], ["V", "1a", 0.1453, 0.1445, 0.1445], ["V", "1a", 0.3571, 0.3596, 0.3595], ["V", "1a", 0.8558, 0.8549, 0.8554], ["P", "1a", 0.0379, 0.4592, 0.753], ["P", "1a", 0.2506, 0.9588, 0.5419], ["P", "1a", 0.4589, 0.7514, 0.0373], ["P", "1a", 0.5422, 0.2494, 0.9585], ["P", "1a", 0.7517, 0.0374, 0.4592], ["P", "1a", 0.9583, 0.5414, 0.251], ["O", "1a", 0.0019, 0.3798, 0.1865], ["O", "1a", 0.0621, 0.2627, 0.9184], ["O", "1a", 0.0847, 0.935, 0.737], ["O", "1a", 0.117, 0.5091, 0.308], ["O", "1a", 0.1863, 0.002, 0.38], ["O", "1a", 0.2318, 0.4509, 0.5906], ["O", "1a", 0.2623, 0.916, 0.0635], ["O", "1a", 0.304, 0.1188, 0.5118], ["O", "1a", 0.3799, 0.185, 0.0003], ["O", "1a", 0.4145, 0.765, 0.552], ["O", "1a", 0.4493, 0.5867, 0.2315], ["O", "1a", 0.4895, 0.699, 0.8774], ["O", "1a", 0.5104, 0.3007, 0.119], ["O", "1a", 0.5519, 0.4138, 0.7648], ["O", "1a", 0.5875, 0.2313, 0.4501], ["O", "1a", 0.6187, 0.8175, 0.9965], ["O", "1a", 0.6991, 0.8774, 0.4889], ["O", "1a", 0.7381, 0.0837, 0.9332], ["O", "1a", 0.7645, 0.5513, 0.4147], ["O", "1a", 0.8179, 0.9943, 0.6195], ["O", "1a", 0.8778, 0.4902, 0.6997], ["O", "1a", 0.9172, 0.0631, 0.2635], ["O", "1a", 0.9366, 0.7368, 0.085], ["O", "1a", 0.9945, 0.619, 0.8204]], "relaxed_in": "r²SCAN+U (U = 1.7 eV on Mn, 1 eV on Cr and 1 eV on V)", "starting_structure": "a calculated one from the Materials Project"}, "ground_state": {"method": "r²SCAN+U", "program": "dft", "energy_above_hull_meV_per_atom": 1, "magnetic_order": "antiferromagnetic"}, "notes_on_the_results": {"notes": ["The zone's boundary is listed only where a wave doubles the cell. The softest mode there has 52% of its kinetic energy on O, 17% on Mn, 16% on P and 12% on V.", "The forces are those of its calculated antiferromagnetic order at 0 K.", "Its d or f orbitals are ordered, and how its modes split depends on which of their states the search found.", "The remaining notes are on the crystal's structure and ground state.", "The crystal's structure is within 0.1 Å of space group R3.", "The crystal's relaxation began in space group R3 with 36 atoms in the primitive cell, and didn't keep that symmetry."]}, "run_times": {"this_property": ["r²SCAN+U single point, 328 runs (72 atoms, 96 k-points, spin-polarised): 4.4 to 38 min each on 16 vCPUs, summing to 66 h.", "r²SCAN+U single point, 654 runs (144 atoms, 48 k-points, spin-polarised): 5.9 to 54 min each on 32 vCPUs, summing to 135 h.", "PBEsol+U single point, 4 runs (72 atoms, spin-polarised): from 56 s (12 k-points) to 6.2 min (64 k-points) on 16 vCPUs (Intel Xeon), summing to 11 min.", "PBEsol+U search for the lowest filling of the orbitals (72 atoms, 4 k-points, spin-polarised, light settings): 1.8 min on 16 vCPUs (AMD EPYC).", "PBEsol+U relaxation (72 atoms, 24 k-points, spin-polarised, 8 steps): 3.7 min on 16 vCPUs (Intel Xeon).", "PBEsol+U single point with band energies, 2 runs (72 atoms, 48 k-points, spin-polarised): 6.3 min (bands at 75 k-points) and 7.0 min (bands at 126 k-points) on 16 vCPUs (Intel Xeon).", "PBEsol+U DFPT permittivity and Born charges with their ground state (72 atoms, 48 k-points, 64-point k-mesh for the field's response in a reduced basis, spin-polarised): 70 min on 32 vCPUs (Intel Xeon).", "phonopy, phonon spectrum and thermal properties from given force constants (36 atoms): 87 s on 4 vCPUs (Intel Xeon).", "phonopy, phonon density of states from given force constants (36 atoms): 26 s on 4 vCPUs (Intel Xeon).", "phonopy, phonon dispersion from given force constants (36 atoms): 2 s on 4 vCPUs (AMD EPYC).", "Together these used 5439 vCPU-hours."]}}